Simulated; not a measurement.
{"formula": "Na2MgZnSb2", "space_group": "Ibam", "property": "Mössbauer parameters", "of": {"nucleus": "121Sb"}, "method": {"name": "r²SCAN+rVV10", "program": "dft", "known_error": "In our tests its isomer shifts missed 16 measured ones by 0.5 mm/s on average, and its quadrupole couplings missed 83 measured ones of various elements, three of them Sb's, by 10% in the median."}, "notes": ["The parameters are for atoms at rest. Velocities are for the γ ray of 37.13 keV. The coupling is eQVzz, for the ground level's tabulated quadrupole moment Q of −543 mb (Stone, IAEA, INDC(NDS)-0833, 2021).", "The isomer shift is against InSb, from the density at the nucleus by a straight line that is fitted to the measured shifts of 16 sites. In our tests that line put InSb itself at +0.47 mm/s, and not at zero. How well it ranks similar crystals hasn't been tested.", "Spin–orbit coupling is left out, which can move the gradients at and beside Sb. In our tests it moved some heavy elements' by next to nothing, and Bi's in Bi₂Se₃ by over half.", "The remaining notes are on the crystal's structure and ground state.", "Without spin–orbit coupling, a narrow gap in r²SCAN+rVV10 of a compound of Sb, Te, Hg or Tl can be too wide as well as too narrow.", "With spin–orbit coupling a gap in r²SCAN+rVV10 is usually too narrow, so it needn't be nearer the real one than the gap without."], "values": {"sites": {"Sb": {"isomer_shift_mm_per_s": 0.97, "quadrupole_coupling_mm_per_s": 3.58, "Vzz_1e21_V_per_m2": -8.16, "asymmetry": 0.6, "Vzz_axis": "at 88° to its shortest bond (to Zn)"}}}, "structure": {"cell": {"a": 6.289, "b": 15.033, "c": 6.448}, "sites": [["Na", "8j", 0.2462, 0.3237, 0], ["Mg", "4a", 0, 0, 0.25], ["Zn", "4b", 0.5, 0, 0.25], ["Sb", "8j", 0.2395, 0.6123, 0]], "relaxed_in": "r²SCAN+rVV10", "starting_structure": "a calculated one from the Alexandria database"}, "ground_state": {"method": "r²SCAN+rVV10", "program": "dft", "energy_above_hull_meV_per_atom": 9, "magnetic_order": "none"}, "notes_on_the_results": {"notes": ["By Löwdin's projections, Sb's valence shell holds 1.78 s and 4.75 p electrons, of which the p orbital along the axis of Vzz holds 1.63 electrons, and the two across it 1.56 each on average. These counts move charge from anions to cations, so they compare only between sites with like neighbours, and to about 0.03 electron. In our tests an imbalance of under 0.2 electron followed the gradient poorly. In a few test crystals an s electron was worth about −19 mm/s of shift, and a p electron +1."]}, "run_times": {"this_property": ["r²SCAN+rVV10 single point with electric field gradients (12 atoms, 128 k-points): 39 s on 4 vCPUs (Intel Xeon).", "r²SCAN+rVV10 single point (12 atoms, 128 k-points): 66 s on 4 vCPUs (Intel Xeon).", "Together these used 7.0 vCPU-minutes."]}}